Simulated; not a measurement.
{"formula": "BaAlNbO5", "space_group": "C2/c", "property": "point defect", "of": {"defect": "Cr on Nb's site"}, "method": {"name": "r²SCAN supercell at one k-point, searched from several starting structures in PBEsol, corrected for its size, and set against HSE06's band edges", "program": "VASP 6.6.1, with our DFT code for the band edges and the permittivity, and pydefect 0.10.1 for the correction", "known_error": "Twenty-nine levels of Ti to Cu, nearly all in tetrahedral semiconductors, were 0.2 eV from measured ones on average, but both in gaps of over 3.5 eV were 0.8 too high; formation energies were 0.5 eV off for Schottky and Frenkel pairs, nearly all in halides, and a like calculation of neutral oxygen vacancies was 0.8 eV off."}, "notes": ["Charges from +2 to −3 were calculated, in a supercell of 80 atoms whose images lie 10.6 Å apart. There, at one mean-value k-point, away from Γ, VASP relaxed 33 defect structures with PBEsol, and then, with r²SCAN, the best at each charge that the defect held. A relaxation stops, often at its first step in the second functional, once it is predicted to gain under 4 meV more in the first or 8 meV in the second, and that gain is counted. One that runs out of steps may have up to 50 meV left. The size correction (after Kumagai and Oba) uses a static permittivity of 13 to 146 by axis.", "Only the nearest neighbours are listed, so longer bonds may be left out.", "The remaining notes are on the crystal's structure and ground state.", "In a wide-gap oxide of Ti, V, Nb, Ta, Mo or W, the gap in r²SCAN is typically 0 to 15% below the measured edge of absorption, by our tests."], "caution": "Some of these results are doubtful; see the notes after them.", "structure": {"cell": {"a": 7.042, "b": 9.358, "c": 7.524, "beta": 114.39}, "sites": [["Ba", "4e", 0, 0.3321, 0.25], ["Al", "4e", 0, 0.6898, 0.25], ["Nb", "4a", 0, 0, 0], ["O", "4e", 0, 0.0556, 0.25], ["O", "8f", 0.0856, 0.1989, 0.605], ["O", "8f", 0.204, 0.4281, 0.8987]], "relaxed_in": "r²SCAN", "starting_structure": "a guess, made by putting other elements into a known structure and scaling its cell"}, "values": {"stable_charges": null, "transition_levels": null}, "ground_state": {"method": "r²SCAN", "program": "our DFT code", "energy_above_hull_meV_per_atom": 56, "magnetic_order": "none"}, "notes_on_the_results": {"notes": ["The band edges are HSE06's, by our DFT code, 4.5 eV apart. Aligned by the mean electrostatic potential, HSE06's valence-band top lies 0.74 eV below r²SCAN's, and its conduction-band bottom 0.32 eV above r²SCAN's, whose gap is 3.41 eV with the supercell's settings. Unless it is said below, a deep level stays put while those edges move, so its depth changes by that edge's shift.", "The defect's levels aren't settled, since at a charge of −3 a run didn't finish or didn't settle.", "The study goes on without counting those runs of the defect, so none of the numbers below is settled. That leaves no calculated state at a charge of −3, though one there may be stable. It may lie far lower, so any formation energy below may be far too high, and any charge beyond those that were calculated is a guess. As the Fermi level rises through the gap, the defect's charge goes from +2 to +1, then 0, then −1, then −2. (+2/+1) lies 1.19 eV above the valence-band top and 3.29 eV below the conduction-band bottom. (+1/0) lies 1.44 eV above the valence-band top and 3.04 eV below the conduction-band bottom. (0/−1) lies 1.81 eV above the valence-band top and 2.67 eV below the conduction-band bottom. (−1/−2) lies 2.57 eV above the valence-band top and 1.91 eV below the conduction-band bottom.", "At a charge of +1, it has 6 O at 1.75 to 1.92 Å, where Nb had 6 O at 1.95 to 2.02 Å. At a charge of 0, with one unpaired electron and 81% of the atoms' spin on one Cr, it has 6 O at 1.78 to 1.96 Å, where Nb had 6 O at 1.95 to 2.02 Å. At a charge of +2, with one unpaired electron and 77% of the atoms' spin on one O, it has 5 O at 1.69 to 1.89 Å, where Nb had 6 O at 1.95 to 2.02 Å (of which 1 O is now 2.67 Å away), and lies 0.4 Å off the site. At a charge of −1, with two unpaired electrons and 91% of the atoms' spin on one Cr, it has 6 O at 1.91 to 1.94 Å, where Nb had 6 O at 1.95 to 2.02 Å. At a charge of −2, with three unpaired electrons and 93% of the atoms' spin on one Cr, it has 6 O at 1.92 to 2.04 Å, where Nb had 6 O at 1.95 to 2.02 Å.", "Formation energy, not settled: 1.02 eV with the Fermi level in mid-gap (−1.18 eV at the valence-band top and −3.12 eV at the conduction-band bottom), under the conditions of growth that favour the defect most, with chemical potentials, counted from the elements at 0 K, of −3.63 eV for Cr and −6.48 eV for Nb, in equilibrium with solid BaNb₂O₆ from the Materials Project, solid Ba₅Nb₄O₁₅ from the Materials Project, solid Cr₂O₃ from the Materials Project and solid BaCrO₄ from the Materials Project. Where the energy is below zero, the defect would form until it had moved the Fermi level. These energies put the crystal 56 meV per atom above its competing phases of other formulas, so it is taken as level with them, which narrows the chemical potentials' range or fixes them.", "At a charge of −2 the defect can capture a hole from the valence-band top, which frees 2.57 eV. Its luminescence isn't settled, since its levels aren't, so these numbers are only for information. The atoms then move, by 2.8 amu^½ Å in mass-weighted distance, and give 0.93 eV to phonons, so the emission peaks at 1.64 eV. Of that relaxation, 0.41 eV is the correction for the cell's size, mostly for the ions' polarisation beyond it. The motion and its forces are only those within the cell. By the forces that set off that motion, the phonons' mean energy is 80 meV, and so the Huang–Rhys factor is 12. That makes the band 0.64 eV wide at half its height in the cold, and 0.67 eV at 300 K. The two states' parabolas cross 0.73 eV up, which is the classical barrier to capture without light. Any error in HSE06's gap passes into these energies.", "At a charge of −1 and −3 at least one starting structure didn't settle, or rearranged the whole cell, and is left out. Where Cr has a partly filled d or f shell, its levels are less sure, since r²SCAN misplaces such a shell. The spin isn't settled, since with two unpaired electrons the charge of +1 lies only about 0.14 eV higher than with none."]}, "run_times": {"this_property": ["Our DFT code, r²SCAN single point (16 atoms, 45 k-points): 12 s on 4 vCPUs (Intel Xeon).", "Our DFT code, HSE06 single point with band energies (16 atoms, 24 k-points, bands at 5 k-points): 64 s on 16 vCPUs (Intel Xeon).", "Our DFT code, r²SCAN single point with band energies (16 atoms, 84 k-points, bands at 4 k-points): 24 s on 4 vCPUs (Intel Xeon).", "Our DFT code, r²SCAN DFPT Γ-point phonons, permittivity and Born charges with their ground state (16 atoms, 45 k-points, further k-points of its own for the field's response): 67 s on 16 vCPUs (Intel Xeon).", "Our DFT code, r²SCAN DFPT Γ-point phonons with their ground state (16 atoms, 160 k-points): 63 s on 16 vCPUs (Intel Xeon).", "pydefect, finite-size charge corrections, 32 runs: 2 to 4 s each on 4 vCPUs, summing to 88 s.", "Its runs, timed or not, include those on the perfect crystal, and any on an element, but not those behind its hull of competing phases."]}}